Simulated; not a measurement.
{"formula": "LiBa4Ta3O12", "space_group": "P6_3mc", "property": "the electronic and static permittivities, Born charges and optical vibrations at Γ", "method": {"name": "the dielectric response, starting from the crystal as relaxed in r²SCAN0", "program": "our DFT code", "run_in": "r²SCAN0", "by_quantity": ["birefringence: r²SCAN0, of the electrons alone, at long wavelengths; in size", "refractive index: r²SCAN0, of the electrons alone, at long wavelengths"], "in_general": "Perturbation theory gives the electronic permittivity and, except in most magnets, the Born charges. Where it can't take the ground state's functional, another stands in. Harmonic vibrations give the ions' part. Against measurements, r²SCAN's electronic permittivity was typically 5% off (HSE06's 2%), at worst 31% high or 66% low, and the top frequency 3%. Across 120 crystals, r²SCAN's static permittivity was typically 4% off below 20, and 21% above. Our DFT code gives the electrons' response and force constants. A repeat uses VASP. Our own scripts take slopes where runs give only forces or Berry phases, impose symmetry and sum rules, find the modes, and apply Gonze and Lee's formulas.", "caveats": ["Our DFT code calculated the response to a field and the vibrations at Γ by perturbation theory in r²SCAN0, for the relaxed crystal. The force constants come from a coarser k-mesh than usual, and are corrected by the change that r²SCAN shows between the two. The field's k-mesh was a little too coarse. So the response is corrected by two thirds of the change that r²SCAN shows from that mesh to a converged one, since HSE06's electronic permittivity changed by about that share in our tests.", "Those differ slightly, which adds to the error of any difference between the runs, and can by itself fail a check."]}, "values": {"electronic_permittivity": 3.95, "static_permittivity": 32.8, "refractive_index": 1.986, "birefringence": 0.056, "lowest_optical_vibration_at_Γ_in_cm⁻¹": 36, "highest_vibration_at_Γ_without_the_longitudinal_shift_in_cm⁻¹": 880, "highest_vibration_at_Γ_with_the_longitudinal_shift_in_cm⁻¹": 880}, "structure": {"cell": {"a": 5.771, "c": 19.056}, "sites": [["Li", "2a", 0, 0, 0.0243], ["Ba", "2a", 0, 0, 0.1861], ["Ba", "2b", "1/3", "2/3", 0.0441], ["Ba", "2b", "1/3", "2/3", 0.442], ["Ba", "2b", "1/3", "2/3", 0.8201], ["Ta", "2a", 0, 0, 0.3796], ["Ta", "2b", "1/3", "2/3", 0.25], ["Ta", "2b", "1/3", "2/3", 0.6236], ["O", "6c", 0.1694, 0.8306, 0.3103], ["O", "6c", 0.1739, 0.8261, 0.5717], ["O", "6c", 0.1587, 0.8413, 0.9313], ["O", "6c", 0.4987, 0.5013, 0.1928]], "relaxed_in": "r²SCAN0", "starting_structure": "a measured one from the Crystallography Open Database"}, "notes_on_the_results": {"notes": ["Our DFT code calculated the response to a field and the vibrations at Γ by perturbation theory in r²SCAN0, for the relaxed crystal. The force constants come from a coarser k-mesh than usual, and are corrected by the change that r²SCAN shows between the two. The field's k-mesh was a little too coarse. So the response is corrected by two thirds of the change that r²SCAN shows from that mesh to a converged one, since HSE06's electronic permittivity changed by about that share in our tests. Uncorrected, its mean is 3.93.", "Electronic permittivity ε∞, with the ions held: 4.02 in the plane of a and b and 3.80 along c, with a mean of 3.95. Well below the gap and above the vibrations, the mean gives a refractive index of 1.986, and the birefringence is 0.056, with the lower index for a field along c.", "Born charges in e, as means over directions, with their range over an element's sites: Li +1.26, Ba +2.67 to +2.98, Ta +6.13 to +7.08, O −2.84 to −2.43.", "Static permittivity, with the ions free and the cell held: 37.5 in the plane of a and b and 23.3 along c, with a mean of 32.8. Of the 28.9 that the ions add to the mean, 10.9 comes from the vibration at 193 cm⁻¹ (kinetic energy 74% O and 24% Ta), 4.70 from that at 136 cm⁻¹ (65% Ba, 18% O and 17% Ta) and 3.51 from that at 86 cm⁻¹ (82% Ba). The polar vibrations' mean frequency, weighted by what each adds and taken over inverse squares, is 143 cm⁻¹.", "Optical vibrations at Γ, without the longitudinal shift, run from 36 to 880 cm⁻¹, and number 117. The lowest one's kinetic energy is 50% Ta, 34% Ba and 16% O, and the highest one's 99% O. With the field that a long polar wave brings, the polar vibrations reach 878 cm⁻¹ at most, so the highest frequency is still the 880 of one that isn't polar."]}, "run_times": {"this_calculation": ["Our DFT code, r²SCAN0 DFPT Γ-point phonons with their ground state (40 atoms, 9 k-points): 32 min on 32 vCPUs (AMD EPYC).", "Our DFT code, r²SCAN DFPT Γ-point phonons with their ground state, 2 runs (40 atoms): 55 s (9 k-points) and 3.1 min (32 k-points) on 16 vCPUs (AMD EPYC).", "Our DFT code, r²SCAN0 single point (40 atoms, 9 k-points): 45 s on 16 vCPUs (AMD EPYC).", "Our DFT code, r²SCAN0 DFPT permittivity and Born charges with their ground state (40 atoms, 9 k-points): 6.7 min on 32 vCPUs (Intel Xeon).", "Our DFT code, r²SCAN DFPT permittivity and Born charges with their ground state (40 atoms, 9 k-points): 42 s on 16 vCPUs (AMD EPYC).", "Our DFT code, r²SCAN DFPT permittivity and Born charges with their ground state (40 atoms, 32 k-points, 32-point k-mesh for the density and further k-points of its own for the field's response): 55 s on 16 vCPUs (AMD EPYC).", "Together these used 22 vCPU-hours."]}}